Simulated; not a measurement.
{"formula": "KLiPaTe3", "space_group": "Cmcm", "property": "relaxed structure and formation energy", "method": {"name": "r²SCAN+rVV10", "program": "dft", "known_error": "On compounds of Pa to Cm in our tests, with or without rVV10, it missed over 50 measured formation enthalpies by 0.07 to 0.08 eV per atom and 147 volumes by 2.2% on average. Its competing phases and elements may have used any of our builds. Put on one zero, their energies agreed within 0.13 meV per atom in nine of ten, but about one magnetic run in fifty ended in another state."}, "notes": ["A learned potential took the relaxation's first steps, and DFT finished it. No distortion of lower symmetry was looked for, except any that an order of spins or orbitals brings, so the crystal may be unstable against one.", "The values with spin–orbit coupling rest on a further run, with no atom moved and the spins started along c. All the others leave it out. With Pa to Cm we haven't tested the coupling's effect on the formation energy against measurement, and it can differ much between functionals and between programs.", "The hull is built from a list of measured and predicted phases of these elements, in the same method. Most of those were relaxed by a learned potential and then loosely by DFT, which in a few left the potential's cell as it was.", "In our tests the cohesive energies of Th to Cm missed by up to 1 eV per atom.", "A label such as Te1 counts that element's sites, in the structure's order.", "The formation energy is relative to bcc K, bcc Li, tetragonal Pa and trigonal Te.", "Our list of phases has no other structure of this formula, so none was compared.", "Few compounds of Pa have been made, so a missing competing phase is likelier than usual.", "A partly filled 5f shell has several states in r²SCAN, and a calculation can end in one that is up to 0.1 eV per atom above the lowest, with another gap and another ranking of the magnetic orders.", "The moments on protactinium are the spins alone, without the orbital moment, which opposes the spin and is usually as large or larger. The real moments on protactinium, and their order, may be quite different, or they may vanish.", "Protactinium has no stable isotope, so this crystal is radioactive.", "Its gap is called direct or indirect in the zone of the magnetic cell, which is twice as large as the crystal's primitive cell and folds its bands.", "With moments on an open 5f shell, the gap in r²SCAN+rVV10 was typically one to two thirds of HSE06's in our tests, both without spin–orbit coupling, which may narrow them.", "With spin–orbit coupling a gap in r²SCAN+rVV10 is usually too narrow, so it needn't be nearer the real one than the gap without.", "r²SCAN+rVV10 can choose the wrong magnetic order, or give one to a crystal that really has none."], "caution": "Some of these results are doubtful; see the notes after them.", "values": {"formation_energy_eV_per_atom": -1.205, "energy_above_hull_meV_per_atom": 0, "cohesive_energy_eV_per_atom": 4.02, "band_gap_eV": 0.85, "gap_is_direct": true, "least_direct_gap_eV": 0.85, "density_g_per_cm3": 5.5, "volume_Å3_per_atom": 33.23, "magnetic_order": "antiferromagnetic", "kind_of_order_is_decided_in_this_method": true, "net_moment_μB_per_formula_unit": 0.0, "formation_energy_with_spin_orbit_eV_per_atom": -1.2, "band_gap_with_spin_orbit_eV": 0.7, "dimensions_of_bonding": 3, "is_polar": false, "nearest_neighbours_Å": {"Li–Te": 2.73, "Pa–Te": 3.1, "K–Te": 3.52}, "neighbours": {"K": "8 Te (2 at 3.52, 4 at 3.68 and 2 at 3.96 Å)", "Li": "4 Te at 2.73 Å [LiTe₄ tetrahedron]", "Pa": "6 Te at 3.10 Å [PaTe₆ octahedron, angles 86 to 94°]", "Te1": "2 Li at 2.73 Å (111° apart), 2 Pa at 3.10 Å and 2 K at 3.52 Å", "Te2": "1 Li at 2.73 Å, 2 Pa at 3.10 Å and 3 K (2 at 3.68 and 1 at 3.96 Å)"}, "shortest_distances_of_other_pairs_Å": {"Li–Pa": 3.74, "K–Li": 3.99}, "lowest_mixture_of_other_formulas": [{"formula": "K2Li2PaTe4", "space_group": "C2/m", "share_of_atoms": 0.75, "formation_energy_eV_per_atom": -1.245, "structure_is_from": "Alexandria"}, {"formula": "PaTe2", "space_group": "Immm", "share_of_atoms": 0.25, "formation_energy_eV_per_atom": -1.044, "structure_is_by_analogy": true}], "energy_above_that_mixture_meV_per_atom": -10}, "structure": {"cell": {"a": 4.519, "b": 15.051, "c": 11.725}, "sites": [["K", "4c", 0, 0.2527, 0.25], ["Li", "4c", 0, 0.5343, 0.25], ["Pa", "4a", 0, 0, 0], ["Te", "4c", 0, 0.932, 0.25], ["Te", "8f", 0, 0.366, 0.5551]], "relaxed_in": "r²SCAN+rVV10", "before_relaxation": {"source": "a calculated one from the Open Quantum Materials Database", "space_group": "Cmcm", "cell": {"a": 4.526, "b": 15.471, "c": 11.705}, "sites": [["K", "4c", 0, 0.2525, 0.25], ["Li", "4c", 0, 0.5327, 0.25], ["Pa", "4a", 0, 0, 0], ["Te", "4c", 0, 0.9324, 0.25], ["Te", "8f", 0, 0.3693, 0.5542]]}}, "notes_on_the_results": {"notes": ["Through its 4 Te, Li shares edges with 4 Pa, and corners with 2 Li (Li–Te–Li 111°). Through its 6 Te, Pa shares edges with 4 Li and 2 Pa, and corners with 2 Pa (Pa–Te–Pa 142°). That count leaves out K.", "Spin–orbit coupling changes the gap by at most a third, and on average narrows the direct gaps by under a third of the least one, so the bands are taken not to be inverted by it. Its band edges weren't searched for again with spin–orbit coupling, so its gap with that may be too wide."]}, "run_times": {"relaxation_and_ground_state": ["The learned potential PET-MAD, first guess at the structure, which DFT may not use (12 atoms): 14 s on 4 vCPUs (Intel Xeon).", "r²SCAN+rVV10 single point, 2 runs (12 atoms): 24 s (108 k-points, light settings) and 35 s (24 k-points, spin-polarised) on 4 vCPUs (Intel Xeon).", "r²SCAN+rVV10 single point, 11 runs (24 atoms, spin-polarised): from 18 s (72 k-points, light settings) to 75 s (90 k-points, light settings) on 16 vCPUs, summing to 7.5 min.", "r²SCAN+rVV10 relaxation (12 atoms, 120 k-points, spin-polarised, 6 steps): 1.9 min on 16 vCPUs (AMD EPYC).", "r²SCAN+rVV10 single point, 8 runs (spin-polarised): from 30 s (12 atoms, 108 k-points, light settings) to 2.7 min (12 atoms, 288 k-points) on 16 vCPUs (Intel Xeon), summing to 10 min.", "r²SCAN+rVV10 relaxation (24 atoms, 24 k-points, spin-polarised, 5 steps): 20 s on 16 vCPUs (AMD EPYC).", "r²SCAN+rVV10 single point with band energies, 3 runs (24 atoms, spin-polarised): from 18 s (20 k-points, bands at 15 k-points) to 62 s (48 k-points, bands at 38 k-points) on 16 vCPUs, summing to 2.2 min.", "r²SCAN+rVV10+SOC single point with band energies (24 atoms, 20 k-points, bands at 15 k-points): 96 s on 16 vCPUs (AMD EPYC).", "Together these used 6.4 vCPU-hours."]}}